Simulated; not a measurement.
{"formula": "SrCa3La2Sb2O12", "space_group": "P1", "property": "relaxed structure and formation energy", "method": {"name": "r²SCAN", "program": "dft", "known_error": "On oxides and halides in our tests, it missed measured formation enthalpies by 0.07 eV per atom and volumes by 1% on average. Its competing phases and elements may have used any of our builds. Put on one zero, their energies agreed within 0.13 meV per atom in nine of ten, but about one magnetic run in fifty ended in another state."}, "notes": ["A learned potential took the relaxation's first steps, and DFT finished it. No distortion of lower symmetry was looked for, except any that an order of spins or orbitals brings, so the crystal may be unstable against one.", "The values with spin–orbit coupling rest on a further run, with no atom moved. All the others leave it out.", "The hull is built from a list of measured and predicted phases of these elements, in the same method. Most of those were relaxed by a learned potential and then loosely by DFT, which in a few left the potential's cell as it was.", "A label such as Ca1 counts that element's sites, in the structure's order.", "Our list of phases has no other structure of this formula, so none was compared.", "The relaxed crystal is itself among the listed phases, one from the Materials Project.", "The gap in r²SCAN is typically 20 to 30% too narrow, by our tests."], "values": {"formation_energy_eV_per_atom": -2.917, "energy_above_hull_meV_per_atom": 0, "cohesive_energy_eV_per_atom": 5.67, "band_gap_eV": 4.66, "gap_is_direct": false, "least_direct_gap_eV": 4.87, "density_g_per_cm3": 5.51, "volume_Å3_per_atom": 13.89, "magnetic_order": "none", "formation_energy_with_spin_orbit_eV_per_atom": -2.913, "band_gap_with_spin_orbit_eV": 4.66, "least_direct_gap_with_spin_orbit_eV": 4.87, "dimensions_of_bonding": 3, "is_polar": true, "nearest_neighbours_Å": {"Sb–O": 1.98, "Ca–O": 2.27, "La–O": 2.39, "Sr–O": 2.49}, "neighbours": {"Sr": "8 O at 2.49 to 2.96 Å [1 more O at 3.34 Å]", "Ca1 and Ca3": "6 O at 2.27 to 2.34 Å [CaO₆ octahedron, angles 84 to 96°]", "Ca2": "8 O at 2.35 to 2.92 Å [1 more O at 3.47 Å]", "La1": "8 O at 2.39 to 3.00 Å [1 more O at 3.42 Å]", "La2": "8 O at 2.41 to 2.97 Å [1 more O at 3.46 Å]", "Sb1 and Sb2": "6 O at 1.98 to 2.01 Å [SbO₆ octahedron]", "O1 and O6": "1 Sb at 1.99 to 2.00 Å, 2 Ca at 2.30 to 2.45 Å and 1 La at 2.41 to 2.51 Å", "O2 and O3": "1 Sb at 1.98 to 2.00 Å, 1 Ca at 2.28 to 2.30 Å, 1 Sr at 2.49 to 2.50 Å and 2 La at 2.67 to 2.97 Å", "O4, O5, O10 and O11": "1 Sb at 1.98 to 2.00 Å, 2 Ca (1 at 2.27 to 2.31 and 1 at 2.73 to 2.92 Å), 1 La at 2.41 to 2.43 Å and 1 Sr at 2.75 to 2.96 Å", "O7 and O12": "1 Sb at 1.99 to 2.01 Å, 1 Ca at 2.31 to 2.34 Å, 1 La at 2.39 to 2.47 Å and 1 Sr at 2.49 to 2.59 Å", "O8": "1 Sb at 2.01 Å, 2 Ca at 2.33 and 2.41 Å and 2 La at 2.66 and 3.00 Å", "O9": "1 Sb at 1.99 Å, 2 Ca at 2.31 and 2.42 Å and 2 La at 2.70 and 2.96 Å"}, "shortest_distances_of_other_pairs_Å": {"Ca–La": 3.34, "Ca–Ca": 3.34, "Ca–Sb": 3.35, "La–Sb": 3.35, "Sr–Ca": 3.36, "Sr–Sb": 3.39, "Sr–La": 3.99}, "lowest_mixture_of_other_formulas": [{"formula": "Ca2LaSbO6", "space_group": "Pc", "share_of_atoms": 0.625, "formation_energy_eV_per_atom": -2.918, "structure_is_from": "the Materials Project"}, {"formula": "Sr5La6Sb4O24", "space_group": "C2/c", "share_of_atoms": 0.244, "formation_energy_eV_per_atom": -2.934, "structure_is_by_analogy": true}, {"formula": "Sr3CaSb2O9", "space_group": "P2_1/c", "share_of_atoms": 0.094, "formation_energy_eV_per_atom": -2.582, "structure_is_by_analogy": true}, {"formula": "CaO", "space_group": "Fm-3m", "share_of_atoms": 0.037, "formation_energy_eV_per_atom": -3.219, "structure_is_from": "the Materials Project"}], "energy_above_that_mixture_meV_per_atom": -15}, "structure": {"cell": {"a": 5.719, "b": 5.911, "c": 8.215, "alpha": 90.05, "beta": 90.09, "gamma": 90.08}, "sites": [["Sr", "1a", 0.0003, -0.0008, 0.0018], ["Ca", "1a", 0.4883, 0.9548, 0.7495], ["Ca", "1a", 0.5005, 0.4031, 0.5016], ["Ca", "1a", 0.9864, 0.4476, 0.2534], ["La", "1a", 0.4722, 0.5019, -0.0004], ["La", "1a", 0.9754, 0.8988, 0.4981], ["Sb", "1a", 0.4854, 0.9536, 0.2541], ["Sb", "1a", 0.9897, 0.4506, 0.7476], ["O", "1a", 0.1005, 0.4926, 0.5199], ["O", "1a", 0.1749, 0.7249, 0.8073], ["O", "1a", 0.2042, 0.7662, 0.2124], ["O", "1a", 0.2703, 0.2682, 0.8039], ["O", "1a", 0.314, 0.2365, 0.1923], ["O", "1a", 0.3811, 1.0058, 0.4827], ["O", "1a", 0.5756, 0.9071, 0.0221], ["O", "1a", 0.6663, 0.6747, 0.3161], ["O", "1a", 0.7103, 0.6369, 0.6944], ["O", "1a", 0.7704, 0.1334, 0.3021], ["O", "1a", 0.8131, 0.1709, 0.6892], ["O", "1a", 0.8798, 0.4209, 0.9792]], "relaxed_in": "r²SCAN", "before_relaxation": {"source": "a calculated one from the Materials Project", "space_group": "P1", "cell": {"a": 5.782, "b": 5.948, "c": 8.3, "alpha": 90.1, "beta": 90.18, "gamma": 90.18}, "sites": [["Sr", "1a", 0, 0, 0], ["Ca", "1a", 0.4871, 0.9556, 0.7495], ["Ca", "1a", 0.4964, 0.4052, 0.4983], ["Ca", "1a", 0.9867, 0.4476, 0.2535], ["La", "1a", 0.4736, 0.5041, 0.0014], ["La", "1a", 0.9754, 0.8982, 0.5009], ["Sb", "1a", 0.4872, 0.9527, 0.2539], ["Sb", "1a", 0.9883, 0.4515, 0.7479], ["O", "1a", 0.0979, 0.4925, 0.5191], ["O", "1a", 0.1696, 0.7316, 0.8039], ["O", "1a", 0.2063, 0.7635, 0.206], ["O", "1a", 0.2725, 0.2735, 0.8065], ["O", "1a", 0.3192, 0.2407, 0.1946], ["O", "1a", 0.3769, 0.9995, 0.4827], ["O", "1a", 0.5782, 0.9086, 0.0207], ["O", "1a", 0.6654, 0.6698, 0.3129], ["O", "1a", 0.7055, 0.6336, 0.6931], ["O", "1a", 0.7726, 0.1303, 0.3071], ["O", "1a", 0.8181, 0.1638, 0.6918], ["O", "1a", 0.8764, 0.4229, 0.98]]}}, "notes_on_the_results": {"notes": ["Through its 8 O, Sr shares faces with 1 Ca and 1 Sb, edges with 2 Ca, 4 La and 2 Sb, and corners with 5 Ca, 2 La and 1 Sb. Through its 6 O, Ca1 shares faces with 1 Ca and 1 La, edges with 2 Sr and 2 La, and corners with 1 Ca (Ca–O–Ca 109°), 1 La and 6 Sb. Through its 8 O, Ca2 shares faces with 1 Ca and 1 Sb, edges with 2 Ca, 4 La and 2 Sb, and corners with 4 Sr, 1 Ca, 2 La and 1 Sb. Through its 6 O, Ca3 shares faces with 1 Sr and 1 La, edges with 2 Ca and 2 La, and corners with 1 Sr, 1 La and 6 Sb. Through its 8 O, La1 shares faces with 1 Ca and 1 Sb, edges with 2 Sr, 4 Ca and 2 Sb, and corners with 2 Sr, 1 Ca, 4 La and 1 Sb. Through its 8 O, La2 shares faces with 1 Ca and 1 Sb, edges with 2 Sr, 4 Ca and 2 Sb, and corners with 3 Ca, 4 La and 1 Sb. Through its 6 O, Sb1 shares faces with 1 Ca and 1 La, edges with 2 Sr and 2 La, and corners with 7 Ca and 1 La. Through its 6 O, Sb2 shares faces with 1 Sr and 1 La, edges with 2 Ca and 2 La, and corners with 1 Sr, 6 Ca and 1 La.", "The formation energy is relative to fcc Sr (ferromagnetic in r²SCAN, unlike the real metal; the moments lower that metal by about 8 meV per Sr atom), fcc Ca, double hcp La, rhombohedral Sb and O₂ molecules.", "No moments survive from a start with parallel spins.", "The band gap is indirect, from a point near k = (0.04, −0.48, 0.32) to Γ. The least direct gap lies at Γ. Here k is in the reciprocal axes of the conventional cell."]}, "run_times": {"relaxation_and_ground_state": ["The learned potential PET-MAD, first guess at the structure, which DFT may not use (20 atoms): 18 s on 4 vCPUs (AMD EPYC).", "r²SCAN single point, 2 runs (20 atoms): 12 s (36 k-points, spin-polarised) and 19 s (150 k-points) on 16 vCPUs (AMD EPYC).", "r²SCAN single point (20 atoms, 24 k-points): 19 s on 4 vCPUs (AMD EPYC).", "r²SCAN relaxation (20 atoms, 36 k-points, 4 steps): 15 s on 16 vCPUs (AMD EPYC).", "r²SCAN single point with band energies, 2 runs (20 atoms, 36 k-points): 14 s (bands at 30 k-points) and 36 s (bands at 131 k-points) on 16 vCPUs (AMD EPYC).", "r²SCAN single point with band energies, 2 runs (20 atoms, 36 k-points, bands at 15 k-points): 34 to 40 s each on 4 vCPUs (AMD EPYC).", "r²SCAN+SOC single point with band energies (20 atoms, 24 k-points, bands at 15 k-points): 29 s on 16 vCPUs (AMD EPYC).", "Together these used 41 vCPU-minutes."]}}